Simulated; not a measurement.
{"formula": "Ca2Pt6P", "space_group": "C2/m", "property": "orbital make-up of the electronic states", "method": {"name": "r²SCAN, with Löwdin's projections of the states", "program": "our DFT code", "known_error": "In our tests on 61 crystals, our DFT code and VASP agreed within 0.05 eV on a centre and 1 point on a share nine times in ten, but another choice of orbitals often changes a share by 10 to 60% of itself, and typically moves a centre by 0.1 eV, or by 0.3 for an early metal's d and 0.7 for a metal's p."}, "notes": ["Our DFT code projects the states on free atoms' orbitals, made orthogonal by Löwdin's method, and our own script averages over energy, so counts and shares are approximate.", "A shell's centre is the mean energy of the middle 80% of its filled states, over all its element's atoms, and its marks are the means around their 10% and 90% points. Its count includes its share of the bonds, so a formally empty shell has one too.", "Energies are from the Fermi level, and states are counted down to −12 eV, or −17 for P 3p. A shell may have gaps between its marks, so its centre is a mean and needn't be a level. Weight in a distant band can pull a mark far out, and the centre too.", "Densities of states are of both spins, and are converged to about 5%, except beside narrow peaks and in dips. Those at the Fermi level are averaged over about 0.1 eV, so beside a steep edge they take in its tail.", "The rest of the states lies in shells that aren't named, such as most elements' outer s, or in no orbital, as between the atoms. Most metals' empty p shells aren't projected on, so their neighbours' counts and shares take in part of that weight.", "The empty d shell of Ca is projected on for the shares, and not for the counts.", "The d shell of Ca is wide enough to take in part of the neighbours' states, so its weight at the Fermi level can be too high.", "These states are calculated without spin–orbit coupling, which would split Pt 5d."], "values": {"filled_shells": {"Pt 5d": {"electrons_per_atom": 9.1, "centre_eV": -3.33, "lower_mark_eV": -5.5, "upper_mark_eV": -1.3}, "P 3p": {"electrons_per_atom": 3.5, "centre_eV": -5.92, "lower_mark_eV": -8.1, "upper_mark_eV": -1.8}}, "states_at_the_fermi_level_per_eV_per_atom": 0.4, "mean_states_per_eV_per_atom_in_ranges_from_the_fermi_level": {"−1.5 to 0 eV": 0.62, "−0.3 to 0 eV": 0.35, "0 to 0.3 eV": 0.4, "0 to 1.5 eV": 0.36}, "shares_at_the_fermi_level_percent": {"Pt 5d": 56, "P 3p": 8, "Ca 3d": 8, "the rest": 28}, "states_at_the_fermi_level_per_eV_per_atom_of_its_element": {"Ca 3d": 0.14, "Pt 5d": 0.34, "P 3p": 0.3}}, "structure": {"cell": {"a": 9.698, "b": 5.589, "c": 5.993, "beta": 105.12}, "sites": [["Ca", "4i", 0.3608, 0, 0.1548], ["Pt", "4i", 0.1175, 0, 0.7031], ["Pt", "8j", 0.1372, 0.2535, 0.3008], ["P", "2a", 0, 0, 0]], "relaxed_in": "r²SCAN", "starting_structure": "a calculated one from the Alexandria database"}, "ground_state": {"method": "r²SCAN", "program": "our DFT code", "energy_above_hull_meV_per_atom": 61, "magnetic_order": "none"}, "notes_on_the_results": {"notes": ["Within 1.5 eV of the Fermi level the density of states, per eV and atom and averaged over about 0.1 eV, is highest (1.13) at −1.35 eV. Within 1.5 eV of the Fermi level it is lowest (0.29) at the upper end of that range."]}, "run_times": {"this_property": ["Our DFT code, r²SCAN single point with density of states, 2 runs (9 atoms, 384 k-points, 2,352-point k-mesh for the density of states): 37 to 42 s each on 16 vCPUs (AMD EPYC).", "Of these, the runs added for the analysis of the shells (methods run: r²SCAN) used 9.9 vCPU-minutes.", "Of these, the runs added for the analysis of the Fermi level (methods run: r²SCAN) used 11 vCPU-minutes.", "A calculation may also rest on runs that weren't added for it."]}}